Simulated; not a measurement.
{"subject": "Segregation of N as an interstitial to the coincidence interface of Si-terminated CoSi2(111) with bcc Ta(110)", "series": ["Guests as interstitials at the coincidence interface of Si-terminated CoSi2(111) with bcc Ta(110), in which the guest changes", "N as an interstitial at the interfaces of CoSi2 (fluorite), in which the other material or the faces that meet changes"], "method": "Plane-wave PAW r²SCAN, at a cutoff of 510 eV, with no spin–orbit coupling, zero-point energy or entropy. The periodic cell has 184 sites and one guest for every 1.22 nm² of the interface, 9.9 Å from its images. Its size is fixed, and its second interface, whose atoms are held, is 12.5 Å away across the CoSi2. The learned potential PET-MAD proposed forms at the interface from 66 starts. r²SCAN relaxed 6 of those forms, mostly the likeliest to be lowest. The perfect crystal, in a cell of 96 sites, was searched likewise. The potential also started the guest on the host's sites, with that atom pushed into a hole or onto the face, and in further holes. Forms that DFT found lower from those are included. Throughout, the perfect crystal included, the guest is an added atom. It may prefer another sort of site, which isn't compared here. A guest beside a vacancy wasn't tried, and a large one may lie lower there. Nor was it tried on the sites of the Ta or inside that, where it may lie lower. Relaxations ran to 0.015 eV/Å, looser than the program's default, on 4 k-points with a Gaussian smearing of 0.25 eV. Each energy is a single point on 23 k-points, at a smearing of 0.15 eV, with a search for lower electronic states, extrapolated to no smearing. In those the program solves a few k-points and interpolates to the rest, which isn't its default, and the search's trials take a coarser mesh. The other cells' meshes are about as dense. The other methods are such single points on r²SCAN's lowest structures, scaled to their own volume of CoSi2: PBEsol (480 eV, lengths × 0.9993) and RPBE (480 eV, lengths × 1.0144). Neighbours are an element's atoms up to 1.25 times as far as its nearest. A segregation energy is a form's energy less that of the guest's lowest form in the perfect crystal, so a negative one means that the interface binds it. The perfect crystal's lowest form was also relaxed in r²SCAN in a cell of 324 sites. That changes its lowest energy by -0.11 eV in r²SCAN, and the segregation energies count from there. PBEsol and RPBE take r²SCAN's change. Whether the guest would dissolve or precipitate isn't tested.", "known_errors": "In our tests on 6 cases at interfaces, twice the area moved the lowest segregation energy by 0.04 eV on average (8% of the mean size, and at most 0.11 eV), and the change in the work of separation by 0.07 eV on average (8% of the mean size, and at most 0.18 eV). Harder searches on other potentials found a form over 0.05 eV lower, in the bulk or at the interface, in none of 20 random cases, and on the faces in 4 of 20. None of those tests had a compound wire or SiO2. An added guest in a conducting compound has many forms. ", "lab_check": "Too few measurements could be compared to pass or fail our segregation energies at interfaces. Against the only one, a loosely measured enthalpy at Al's interface with Al₂O₃, r²SCAN bound the guest too weakly, by 57% of the measured size.", "clean_interface": {"method": "r²SCAN", "surface_cells_of_wire_and_partner": [5, 8], "angle_between_their_shortest_lattice_vectors_deg": 24.7, "wire_strain_percent": 0, "partner_principal_strains_percent": [0.5, -1.5], "wire_thickness_A": 12.5, "partner_thickness_A": 9.2, "wire_atoms_in_a_full_layer": 30, "wire_atoms_added_at_the_interface": 0, "wires_outer_layers": [{"atoms": 30, "spacing_from_the_partners_first_layer_A": 2.74}], "pairs_across_the_interface": {"Co-Ta": {"shortest_A": 2.75, "within_3.55_A": {"pairs_per_nm2": 21.3, "mean_A": 3.1}}, "Si-Ta": {"shortest_A": 2.46, "within_3.37_A": {"pairs_per_nm2": 26.2, "mean_A": 2.78}}}, "a_layer_of_the_wire": "It has 3 planes, over which its values are means. The outermost plane is 2.08 Å from the partner's first layer.", "work_of_separation_J_m2": 3.91, "work_of_parting_one_layer_within_the_wire_J_m2": 3.05, "found_by": "learned potentials' searches over translations and the number of the wire's formula units, with the lowest forms relaxed in r²SCAN. The orientation and termination were chosen, and the interface was kept sharp."}, "in_the_perfect_crystal": [{"form": "near a site of Co, whose atom it has pushed into a hole", "r²SCAN": {"site_without_the_guest": {"neighbours": "8 Si at a mean 2.30 Å", "Voronoi_volume_A3": 10.6}, "guest_to_the_pushed_atom_A": 3.38, "guest_off_that_site_A": 0.86, "guest_to_neighbours_A": {"Si": [1.92, 1.92, 1.92, 1.92]}, "guest_Voronoi_volume_A3": 11.3, "largest_move_of_the_host_but_for_the_pushed_atom_A": 0.18, "guest_Bader_charge_e": -2.34}}, {"form": "interstitial", "r²SCAN": {"nearest_site_of_the_clean_cell_A": 1.33, "guest_to_neighbours_A": {"Si": [1.66, 1.66], "Co": [1.92, 1.92]}, "guest_Voronoi_volume_A3": 10.2, "largest_move_of_the_host_A": 0.33, "guest_Bader_charge_e": -2.16, "above_the_lowest_eV": 0.19}}], "at_the_interface": [{"form": "interstitial, 1.3 Å from the plane, towards the Ta", "such_places_per_nm2": 1.63, "r²SCAN": {"nearest_site_of_the_clean_cell_A": 1.61, "guest_to_neighbours_A": {"Ta": [1.99, 2.03, 2.1, 2.16, 2.18]}, "guest_Voronoi_volume_A3": 10.9, "largest_move_of_the_host_A": 0.38, "guest_Bader_charge_e": -1.72, "segregation_energy_eV": -3.53}}, {"form": "interstitial, 1.3 Å from the plane, towards the Ta", "such_places_per_nm2": 1.63, "r²SCAN": {"nearest_site_of_the_clean_cell_A": 1.58, "guest_to_neighbours_A": {"Ta": [1.98, 2.02, 2.09, 2.18, 2.21]}, "guest_Voronoi_volume_A3": 10.9, "largest_move_of_the_host_A": 0.41, "guest_Bader_charge_e": -1.72, "segregation_energy_eV": -3.45}}, {"form": "interstitial, 1.1 Å from the plane, towards the Ta", "such_places_per_nm2": 1.63, "r²SCAN": {"nearest_site_of_the_clean_cell_A": 1.74, "guest_to_neighbours_A": {"Ta": [2.0, 2.03, 2.14, 2.2, 2.21], "Si": [2.26]}, "guest_Voronoi_volume_A3": 9.9, "largest_move_of_the_host_A": 0.32, "guest_Bader_charge_e": -1.83, "segregation_energy_eV": -3.21}}, {"form": "interstitial, 1.3 Å from the plane, towards the Ta", "such_places_per_nm2": 1.63, "r²SCAN": {"nearest_site_of_the_clean_cell_A": 1.63, "guest_to_neighbours_A": {"Ta": [2.0, 2.0, 2.05, 2.2, 2.23]}, "guest_Voronoi_volume_A3": 10.8, "largest_move_of_the_host_A": 0.37, "guest_Bader_charge_e": -1.72, "segregation_energy_eV": -3.2}}, {"form": "interstitial, 1.3 Å from the plane, towards the Ta", "such_places_per_nm2": 1.63, "r²SCAN": {"nearest_site_of_the_clean_cell_A": 1.63, "guest_to_neighbours_A": {"Ta": [2.0, 2.0, 2.05, 2.2, 2.22]}, "guest_Voronoi_volume_A3": 10.7, "largest_move_of_the_host_A": 0.37, "guest_Bader_charge_e": -1.71, "segregation_energy_eV": -3.17}}, {"form": "interstitial, 1.3 Å from the plane, towards the Ta", "such_places_per_nm2": 1.63, "r²SCAN": {"nearest_site_of_the_clean_cell_A": 1.61, "guest_to_neighbours_A": {"Ta": [1.96, 1.99, 2.08, 2.18, 2.28], "Si": [2.63]}, "guest_Voronoi_volume_A3": 10.6, "largest_move_of_the_host_A": 0.37, "guest_Bader_charge_e": -1.73, "segregation_energy_eV": -2.94}}], "lowest_form": {"segregation_energy_eV": {"r²SCAN": -3.53, "PBEsol": -3.42, "RPBE": -3.38}, "agreement": "The methods agree on the sign. In r²SCAN, PBEsol and RPBE the interface binds the guest. They span 0.15 eV, or 4% of the largest."}, "cohesion": {"method": "The cell is parted between its two materials by 13 Å of vacuum, with a dipole correction, and relaxed. The change in the work of separation is the guest's energy on the faces less that in its lowest form at the interface (Rice and Wang's measure), so a positive one strengthens it and a negative one embrittles it. This is ideal brittle parting, with no plasticity, and it matters only as far as the guest gathers there. r²SCAN relaxed 7 of the potential's forms on the faces. The two materials stay joined at the cell's second interface.", "lab_check": "This sort missed its lab check, of the sign of a guest's effect on adhesion. With the guest in the lowest form that counted on either face, r²SCAN (in some cases r²SCAN+rVV10) had the right sign in 12 of 13 cases where it lowers a measured adhesion, and in 6 of 11 where it raises one (3 of 11 before we found values on oxides' faces unsound, and stopped counting them). With the guest kept on the wire's face those were 9 of 13 and 9 of 11. Most of the measurements are loose, and a bare face can be far more reactive than a real one.", "with_the_guest_on_the_face_of_the_wire": {"form": "added, 0.5 Å beyond the outermost plane of the face of CoSi2, near a site of Co, whose atom it has pushed out", "r²SCAN": {"site_without_the_guest": {"neighbours": "7 Si at a mean 2.29 Å"}, "guest_to_the_pushed_atom_A": 3.45, "guest_off_that_site_A": 1.17, "guest_to_neighbours_A": {"Si": [1.79, 1.84, 1.84]}, "largest_move_of_the_host_but_for_the_pushed_atom_A": 0.52, "guest_Bader_charge_e": -2.22, "change_in_work_function_eV": -0.1, "segregation_energy_eV": -1.48}, "change_in_work_of_separation_eV_per_guest": {"r²SCAN": 2.05, "PBEsol": 1.94, "RPBE": 1.86}, "at_this_coverage": {"r²SCAN": {"J_m2": 0.27, "percent_of_the_clean_work": 6.9}}, "agreement": "The methods agree on the sign. In r²SCAN, PBEsol and RPBE it raises the work of this parting, which isn't the easiest. They span 0.19 eV, or 9% of the largest."}, "with_the_guest_on_the_face_of_the_other_material": {"form": "added, 0.3 Å beyond the outermost plane of the face of Ta", "r²SCAN": {"guest_to_neighbours_A": {"Ta": [2.01, 2.01, 2.25, 2.25, 2.43]}, "largest_move_of_the_host_A": 0.39, "guest_Bader_charge_e": -1.73, "change_in_work_function_eV": -0.07, "segregation_energy_eV": -4.57}, "change_in_work_of_separation_eV_per_guest": {"r²SCAN": -1.04, "PBEsol": -0.8, "RPBE": -0.96}, "at_this_coverage": {"r²SCAN": {"J_m2": -0.14, "percent_of_the_clean_work": -3.5}}, "agreement": "The methods agree on the sign. In r²SCAN, PBEsol and RPBE it lowers the work of separation of the interface. They span 0.24 eV, or 23% of the largest."}, "notes_on_the_results": {"doubts": ["The clean CoSi2 parts more easily within itself, so this isn't where the joint would break, and its own atoms may also gain by staying on the other face."]}}, "structure": {"about": "The lowest form at the interface, relaxed in r²SCAN, in Å, from the guest outwards. The interface is normal to z.", "cell": [[-7.517, 6.51, 0.0], [-11.276, -6.51, 0.0], [-0.964, 0.366, 21.66]], "atoms": "N 0.00 0.00 0.00; Ta -1.74 -0.94 -0.24; Ta 1.78 0.94 -0.24; Ta 0.03 0.00 2.10; Ta -0.95 1.93 -0.27; Ta 1.13 -1.86 -0.22; Si 0.93 1.06 -2.56; Si -0.72 -2.27 -2.25; Co 1.07 -1.15 -3.02; Si -2.58 1.05 -2.21; Ta -2.60 1.20 2.13; Ta 0.30 2.85 2.14; Ta -0.23 -2.86 2.16; Ta 2.63 -1.23 2.15; Si -0.90 -0.23 -3.78; Co -0.90 1.96 -3.29; Ta -2.84 -1.65 2.20; Ta 2.91 1.65 2.15; Ta 1.63 3.68 -0.28; Co -2.82 -1.24 -2.69; Ta -1.64 -3.74 -0.24; Ta 4.09 -0.54 -0.22; Ta -4.14 0.41 -0.31; Si 2.85 -2.17 -2.25; Co 2.92 2.09 -2.78; Si -0.84 3.88 -2.31; Ta -1.39 -0.82 4.47; Ta 1.46 0.82 4.46; Si 2.99 -0.09 -3.71; Ta 0.95 -4.74 -0.16; Ta -3.65 3.16 -0.26; Ta -4.21 -2.55 -0.13; Ta -0.90 4.90 -0.09; Ta 4.30 2.52 -0.31; Ta -1.16 2.01 4.44; Si 1.06 3.18 -3.77; Ta 1.21 -2.03 4.47; Ta -2.32 4.03 2.15; Si 1.07 -3.39 -3.70; Co -0.81 -4.45 -2.77; Si 4.84 0.94 -2.26; Si 1.07 -1.20 -5.29; Si -2.80 3.15 -3.71; Si -2.71 -3.32 -3.68; Co 4.88 -1.25 -2.74; Co -4.62 2.06 -2.71; Si 3.05 4.34 -2.27; Ta -5.40 -0.39 2.13; Ta -3.04 -4.51 2.17; Ta 3.11 4.49 2.11; Ta 5.45 0.37 2.16; Si -0.75 2.03 -5.47; Si -4.99 -2.05 -2.41; Si -4.56 -0.08 -3.80; Ta -3.96 0.40 4.46; Si -2.69 -1.22 -5.21; Ta 1.70 3.66 4.46; Ta 4.02 -0.44 4.46; Ta -1.63 -3.69 4.47; Co 0.92 5.34 -2.63; Ta -5.14 2.46 2.14; Ta 0.53 5.68 2.18; Co -0.82 -0.16 -6.09; Si 2.96 2.05 -5.24; Si -2.81 -5.36 -2.25; Ta -4.21 -2.46 4.46; Ta 4.28 2.44 4.45; Ta -0.91 4.85 4.48; Ta -3.73 3.23 4.49; Co 3.00 -0.11 -5.98; Ta -6.69 -1.14 -0.31; Ta 0.07 -0.02 6.81; Ta -5.63 -3.28 2.14; Si 4.75 3.12 -3.85; Si -0.79 -4.47 -5.16; Co 1.13 3.16 -6.04; Ta 6.83 1.16 -0.23; Si -6.46 0.75 -2.40; Co 1.08 -3.40 -5.96; Si 1.11 0.94 -6.82; Si 4.84 -1.22 -5.17; Si -4.57 2.04 -5.19; Si -0.79 -2.33 -6.80; Co -2.70 3.12 -5.97; Ta 0.29 2.76 6.70; Ta -0.25 -2.81 6.72; Co -2.65 -3.38 -5.94; Ta -2.61 1.27 6.84; Si -2.65 0.97 -6.89; Si 1.04 5.29 -5.15; Ta 2.65 -1.31 6.86; Co 6.61 2.22 -2.81; Ta -2.78 -1.61 6.81; Co -4.47 -0.10 -6.06; Ta 2.86 1.64 6.81; Co -6.68 -1.13 -3.45; Si 6.67 -0.08 -3.66; Si 2.95 -2.28 -6.73; Si -0.81 4.23 -6.75; Ta -6.55 1.63 4.47; Ta -6.81 -1.22 4.44; Ta 6.85 1.20 4.48; Ta -7.96 0.82 2.14; Ta -2.25 4.09 6.86; Co 4.85 3.08 -6.12; Si -0.79 -0.13 -8.38; Si 4.86 0.92 -6.82; Si -6.31 -1.27 -5.57; Si -4.49 -2.34 -6.85; Si 2.98 4.19 -6.87; Ta -5.35 -0.49 6.70; Ta 5.39 0.45 6.72; Si 6.71 2.07 -5.20; Ta 3.03 4.53 6.84; Ta -2.99 -4.56 6.86; Si 2.99 -0.10 -8.29; Ta 0.39 5.63 6.90; Si 1.12 3.10 -8.33; Si -1.59 0.02 8.82; Co 6.72 -0.12 -5.93; Si 1.06 -3.37 -8.26; Ta -5.25 2.37 6.90; Si 2.05 0.20 8.84; Si -2.65 -5.56 -6.69; Si -2.67 3.13 -8.26; Co 1.11 0.94 -9.14; Si -2.64 -3.36 -8.27; Ta -9.31 -0.06 -0.24; Si -8.59 -0.04 -3.62; Si -6.43 0.96 -6.75; Ta -5.57 -3.27 6.81; Co -0.78 -2.31 -9.13; Co 0.27 -1.03 9.42; Si -4.51 -0.16 -8.34; Si 0.56 -3.27 9.00; Co -1.57 2.33 9.23; Co -2.67 1.00 -9.24; Si 0.22 3.71 8.97; Co 2.99 -2.25 -9.00; Co 2.06 2.37 9.34; Co -0.82 4.17 -9.04; Si 1.13 -1.25 -9.88; Si -3.59 -3.06 8.84; Co -3.58 -0.88 9.34; Si -3.66 3.36 8.82; Co -8.29 -0.20 -5.84; Si -0.72 2.03 -9.91; Co 4.06 -0.88 9.29; Si 4.86 3.11 -8.40; Si 4.05 3.28 8.82; Co -1.58 -4.14 9.29; Si 0.22 1.25 10.24; Si -2.63 -1.24 -9.93; Ta -9.37 -0.01 4.51; Co 4.87 0.94 -9.14; Co -4.51 -2.32 -9.16; Si -5.41 0.46 8.97; Ta -7.89 0.84 6.86; Si 3.00 2.02 -9.92; Co 2.98 4.25 -9.23; Si -1.67 -2.02 10.26; Si 6.71 -0.10 -8.24; Si 2.17 -1.92 10.40; Si -4.64 2.08 -9.53; Si -3.33 1.21 10.21; Co -2.62 -5.51 -8.97; Si -0.74 -4.48 -9.86; Si 6.19 -0.02 9.00; Si 1.01 5.34 -9.52; Si 3.97 1.24 10.26; Si 4.89 -1.22 -9.86; Co -6.47 0.90 -9.03; Co 5.91 2.22 9.42; Si 2.31 4.47 10.21; Si -1.68 4.49 10.36; Co 0.40 5.60 10.01; Co -5.24 2.35 10.01; Si -8.30 -0.14 -8.19; Co -7.21 -0.92 9.23; Si -5.42 -2.00 10.24; Si -6.36 -1.23 -9.92; Si -3.47 -5.17 10.40; Si 6.79 2.00 -9.87; Si -7.32 1.24 10.36; Si -9.30 0.10 8.82"}, "run_times": ["relaxations with the learned potential PET-MAD, which propose the guest's sites, 4 runs (96 to 184 atoms): 226 to 573 s each on 16 vCPUs (AMD EPYC, Intel Xeon).", "r²SCAN relaxation, 8 runs (96 to 97 atoms): 49 to 309 s each on 8 vCPUs (AMD EPYC, Intel Xeon).", "r²SCAN single point, with a search for lower electronic states, in the DFT code, 5 runs (96 to 97 atoms): 340 to 565 s each on 8 vCPUs (AMD EPYC).", "PBEsol stresses of the perfect crystal, for its lattice, in the DFT code (3 atoms): 6 s on 16 vCPUs (AMD EPYC).", "PBEsol single point, with a search for lower electronic states, in the DFT code, 2 runs (96 to 97 atoms): 178 to 275 s each on 8 vCPUs (AMD EPYC).", "RPBE stresses of the perfect crystal, for its lattice, in the DFT code (3 atoms): 6 s on 16 vCPUs (AMD EPYC).", "RPBE single point, with a search for lower electronic states, in the DFT code, 2 runs (96 to 97 atoms): 186 to 225 s each on 8 vCPUs (AMD EPYC).", "r²SCAN relaxation, 12 runs (184 to 185 atoms): 476 to 1,266 s each on 16 vCPUs (AMD EPYC, AMD EPYC 9755, Intel Xeon).", "r²SCAN single point, with a search for lower electronic states, in the DFT code, 7 runs (184 to 185 atoms): 1,642 to 6,146 s each on 16 vCPUs (AMD EPYC, Intel Xeon).", "PBEsol single point, with a search for lower electronic states, in the DFT code, 2 runs (184 to 185 atoms): 1,903 to 2,330 s each on 16 vCPUs (Intel Xeon).", "RPBE single point, with a search for lower electronic states, in the DFT code, 2 runs (184 to 185 atoms): 966 to 1,143 s each on 16 vCPUs (AMD EPYC, Intel Xeon).", "r²SCAN relaxation (184 atoms): 28 s on one H200.", "r²SCAN single point, with a search for lower electronic states, in the DFT code (184 atoms): 106 s on one H200.", "r²SCAN relaxation, 11 runs (184 to 325 atoms): 18 to 35 s each on one H100.", "r²SCAN single point, with a search for lower electronic states, in the DFT code, 4 runs (185 to 325 atoms): 81 to 142 s each on one H100.", "PBEsol single point, with a search for lower electronic states, in the DFT code, 3 runs (184 to 185 atoms): 55 to 79 s each on one H100.", "RPBE single point, with a search for lower electronic states, in the DFT code, 3 runs (184 to 185 atoms): 58 to 63 s each on one H100."]}